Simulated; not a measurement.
{"property": "core-level binding energies and their shifts (XPS)", "surface": "bare monoclinic HfO₂(001)", "species": "MeOH (methanol), after a reaction on the surface. It is split into CH3O (bonded to the surface's Hf) and H (bonded to the surface's O). Within the adsorbate 1 O–H bond opened. Within the slab 1 Hf–O bond opened and 1 Hf–O bond formed.", "structure_from": "r²SCAN+rVV10 in our DFT code relaxed it, after a search with a learned potential. That search was for the whole adsorbate and met this product on the way, so other products may lie lower, and the barrier to it wasn't calculated. In that functional it lies at -2.82 eV from the clean slab and the free adsorbate.", "series": ["Core levels of the products of the adsorption of water and the alcohols, ROH, on bare monoclinic HfO₂(001), changing the group R", "Core levels of the products of the adsorption of MeOH on bare HfO₂, changing its form and face", "Core levels of the products of the adsorption of MeOH on monoclinic HfO₂(001), changing how the surface is ended"], "slab": "The slab was cut from the bulk crystal, with 4 trilayers, of which the lowest is held. Its back is bare and relaxed. Here its cell has 65 O, 32 Hf, C and 4 H in all, on 1.06 nm², which makes 0.95 of the added species per nm². The clean face is metastable, as a rearranged form of a slab of 96 atoms lies about 0.4 eV lower in r²SCAN+rVV10.", "definition": "A binding energy is the energy that takes one electron out of that atom's core shell, with the other electrons relaxed and the nuclei held, as in the main line of an X-ray photoelectron spectrum (XPS). It counts from the clean face's vacuum level, with the substrate's own lines held where they are on the clean face, as spectra are aligned in practice. A measured spectrum counts from the sample's Fermi level, and so lies several eV lower, so it's the distances between the lines here, the substrate's included, that compare with one. A shift is this line less the other, so that a positive one is a higher binding energy. Its initial-state part is the change in the depth of the shell's Kohn–Sham level without a hole, and its final-state part is the rest, which is negative where the hole is better screened. Satellites, multiplets and vibrations are left out.", "method": "Plane-wave PAW DFT in VASP 6.6.1, in r²SCAN, HSE06 and PBEsol, all on that one structure, with a cutoff of 450 eV, real-space projectors, Gaussian smearing of 0.05 eV, the Γ point, and the Coulomb kernel cut off across the vacuum. The PAW files are O, Hf_sv_GW, C and H. Each energy is the difference of two self-consistent total energies, with and without the hole (ΔSCF). The hole is spherical and has no spin, and the rest of the core is frozen. The runs have no spin. The electron leaves the slab. Our own classical correction turns the thin slab, with a hole in every cell, into a thick solid with one hole. It treats the hole as a charge in a layered dielectric (after Komsa and Pasquarello, Phys. Rev. Lett. 110, 095505, 2013), whose permittivity is the slab's own answer to a field in r²SCAN. With a hole the bands' fillings are held, with few or no empty bands, so VASP's warnings of too few bands and of their order are expected. The energy is minimised until a step gains under 3 meV, or for at most 16 steps (twice, if those still gain over 30), in PBEsol from the ground state's orbitals, and then in each other functional from the last one's. That aims at the state which grows out of the ground state, though where the hole pulls an empty level down, electrons can drift into it. Charges are Bader's, from critic2, and count the hole's own. They're only a rough guide to a shift, since a hole makes its atom's basin swell, and the border between two atoms of one element moves easily. So a species' gain of Bader electrons overstates what the hole draws from the slab, most of all where its atom is bonded to the surface. A bond here is a distance within about 0.4 Å of the sum of two covalent radii.", "scale": "The calculation gives only differences, so each functional is made to match one measured line of each element, which no shift depends on: O 1s at 539.9 eV in H2O gas (as given by Ozaki et al., 2016); C 1s at 290.84 eV in CH4 gas (as given by Wang and Chong, 2025); Hf 4f7/2 at 14.2 eV from the Fermi level in hafnium (as given by the X-Ray Data Booklet), with HSE06 made to match r²SCAN on HfCl4 gas instead. ", "known_errors": "Our lab check was on OH, water and small molecules on oxides, half of them on TiO₂. r²SCAN missed 14 measured shifts between two lines of one element in one sample by 0.30 eV on average, or 11% of their mean size (HSE06 by 0.31 eV and PBEsol by 0.29 eV), and by 1.1 at most, and had the right sign in 14 of the 14 of 0.2 eV or more. It missed 4 distances between lines of unlike elements by 0.34 eV on average, or 0.16% (HSE06 by 0.26 eV and PBEsol by 0.53 eV), and by 0.5 at most. That met our own marks. It had no case like this one, with such a species on this sort of substrate, so these values' errors may be larger. A transition metal's own line in a compound is less sure: r²SCAN missed 6 measured shifts of Ti, Cr, Fe and Co between gases by 0.45 eV on average, or 18% (HSE06 by 0.30 eV). The scale of Hf is set in a metallic crystal, and carries over to other materials less well. On such scales r²SCAN's binding energies of gases were off from measurements by -0.1 to +0.1 eV for Sn, -1.2 to -0.3 eV for Ti, -1.1 to -0.3 eV for Cr, +0.3 to +0.4 eV for Fe and +0.2 to +0.9 eV for Co (at most 0.3%), and no other element was tested. A distance between such a line and another element's has that error too, and shifts between like compounds should be surer. On the molecules by which we chose the PAW files, r²SCAN's shifts differed on average from those of all-electron PySCF, whose whole core relaxes, by 0.03 eV for O (2%; 8 molecules; 0.05 eV in the final-state part alone), 0.05 eV for C (1%; 10 molecules; 0.03 eV in the final-state part alone) and 0.04 eV for Hf (2%; 3 molecules; 0.25 eV in the final-state part alone). In tests on a few insulators and semiconductors, a line moved by 0.03 eV on average and 0.16 at most with the holes twice as far apart, at the same coverage (21 holes, in PBEsol); by 0.03 eV on average and 0.10 at most with a thicker slab (9 holes, in PBEsol); by 0.01 eV on average and 0.08 at most with a finer k-mesh (15 holes, in PBEsol); by 0.03 eV on average and 0.13 at most with a cutoff of 600 eV and exact projectors (9 holes, in r²SCAN). Between our thin slabs of one compound, the distance of the substrate's own lines from each other varies by up to about 0.4 eV (0.7 in SrTiO₃). No shift of a surface species from a free molecule was checked against measurements, and such a one also has the error of the face's vacuum level. The lines are for this coverage, and include the field of the species in the other cells. In three PBEsol tests outside metals, a quarter of the coverage moved a line by 0.14 to 0.37 eV, or 14 to 27% of the species' change to the vacuum level. A line also depends on its structure: bonds 0.02 Å shorter moved one molecule's Hf 4f by 0.22 eV.", "substrate": {"about": "Its own lines are of a hole on one atom near the clean slab's middle, which is only 5 Å under its outermost atoms, moved by their initial-state shifts to the mean of that element's atoms there.", "binding_energy_eV": {"Hf 4f7/2": {"r²SCAN": 22.11, "HSE06": 22.1, "PBEsol": 21.76}, "O 1s": {"r²SCAN": 536.05, "HSE06": 536.04, "PBEsol": 536.18}}, "standard_deviation_of_those_atoms'_levels_in_r²SCAN_eV": {"Hf": 0.02, "O": 0.19}, "electronic_permittivity_in_the_slab's_middle_in_r²SCAN": 4.2, "change_of_the_vacuum_level_from_the_clean_face's_in_r²SCAN_eV": -0.2}, "lines": [{"line": "O 1s", "atom": "O1", "which_is": "O in CH3O, bonded to C, and to Hf of the surface", "atoms_like_it_with_itself": 1, "bond_lengths_ang": {"C": [1.42], "surface Hf": [1.95]}, "hydrogen_bonds": ["accepted from O, 1.97 Å from the H"], "height_over_the_clean_face's_outermost_heavy_atom_ang": 0.7, "binding_energy_eV": {"r²SCAN": 536.98, "HSE06": 536.94, "PBEsol": 537.11}, "shifts": [{"from": "the substrate's own line", "eV": {"r²SCAN": 0.93, "HSE06": 0.89, "PBEsol": 0.92}, "initial-state_part_in_r²SCAN_eV": 0.15, "final-state_part_in_r²SCAN_eV": 0.78}, {"from": "free MeOH's O bonded to H and C", "eV": {"r²SCAN": -2.13, "HSE06": -2.16, "PBEsol": -2.07}, "initial-state_part_in_r²SCAN_eV": 0.67, "final-state_part_in_r²SCAN_eV": -2.8}], "in_r²SCAN": {"bader_charge_without_and_with_the_hole_e": [-1.24, -0.71], "species'_gain_of_bader_electrons_with_the_hole": 0.28, "correction_for_the_hole's_images_already_included_eV": 3.15}}, {"line": "C 1s", "atom": "C2", "which_is": "C in CH3O, bonded to 3 H and O", "atoms_like_it_with_itself": 1, "bond_lengths_ang": {"H": [1.09, 1.09, 1.09], "O": [1.42]}, "height_over_the_clean_face's_outermost_heavy_atom_ang": 1.9, "binding_energy_eV": {"r²SCAN": 291.78, "HSE06": 291.79, "PBEsol": 291.72}, "shifts": [{"from": "free MeOH's C bonded to 3 H and O", "eV": {"r²SCAN": -0.73, "HSE06": -0.73, "PBEsol": -0.76}, "initial-state_part_in_r²SCAN_eV": 0.76, "final-state_part_in_r²SCAN_eV": -1.49}], "in_r²SCAN": {"bader_charge_without_and_with_the_hole_e": [0.52, -0.53], "species'_gain_of_bader_electrons_with_the_hole": 0.17, "correction_for_the_hole's_images_already_included_eV": 3.38}}, {"line": "Hf 4f7/2", "atom": "Hf3", "which_is": "surface Hf bonded to 4 O, and to O of the species", "atoms_like_it_with_itself": 1, "bond_lengths_ang": {"O": [1.93, 1.97, 2.08, 2.25], "species O": [1.95]}, "height_over_the_clean_face's_outermost_heavy_atom_ang": -0.8, "binding_energy_eV": {"r²SCAN": 21.77, "HSE06": 21.76, "PBEsol": 21.45}, "shifts": [{"from": "the substrate's own line", "eV": {"r²SCAN": -0.35, "HSE06": -0.34, "PBEsol": -0.3}, "initial-state_part_in_r²SCAN_eV": -0.63, "final-state_part_in_r²SCAN_eV": 0.28}], "in_r²SCAN": {"bader_charge_without_and_with_the_hole_e": [2.54, 2.69], "correction_for_the_hole's_images_already_included_eV": 2.93}}, {"line": "O 1s", "atom": "O4", "which_is": "surface O bonded to H and 2 Hf", "atoms_like_it_with_itself": 1, "bond_lengths_ang": {"H": [0.97], "Hf": [2.07, 2.2]}, "hydrogen_bonds": ["donated to O, 1.97 Å from the H"], "height_over_the_clean_face's_outermost_heavy_atom_ang": 0.0, "binding_energy_eV": {"r²SCAN": 537.44, "HSE06": 537.42, "PBEsol": 537.45}, "shifts": [{"from": "the substrate's own line", "eV": {"r²SCAN": 1.39, "HSE06": 1.38, "PBEsol": 1.27}, "initial-state_part_in_r²SCAN_eV": 0.42, "final-state_part_in_r²SCAN_eV": 0.97}], "in_r²SCAN": {"bader_charge_without_and_with_the_hole_e": [-1.33, null], "correction_for_the_hole's_images_already_included_eV": 2.96}}, {"line": "Hf 4f7/2", "atom": "Hf5", "which_is": "surface Hf bonded to 6 O", "atoms_like_it_with_itself": 1, "bond_lengths_ang": {"O": [2.04, 2.04, 2.1, 2.14, 2.2, 2.22]}, "height_over_the_clean_face's_outermost_heavy_atom_ang": -0.9, "binding_energy_eV": {"r²SCAN": 22.22, "HSE06": 22.22, "PBEsol": 21.88}, "shifts": [{"from": "the substrate's own line", "eV": {"r²SCAN": 0.11, "HSE06": 0.12, "PBEsol": 0.13}, "initial-state_part_in_r²SCAN_eV": -0.08, "final-state_part_in_r²SCAN_eV": 0.19}], "in_r²SCAN": {"bader_charge_without_and_with_the_hole_e": [2.65, 2.79], "correction_for_the_hole's_images_already_included_eV": 2.86}}], "agreement_of_the_functionals": {"shifts_whose_sign_they_agree_on": 6, "shifts_whose_sign_they_disagree_on": 0, "their_mean_span": "0.06 eV, or 6% of the shifts' mean size"}, "clean_face's_top_atoms'_binding_energies_in_r²SCAN_eV": ["O bonded to 2 Hf, 0.3 Å deep: 535.15", "Hf bonded to 5 O, 0.9 Å deep: 22.14", "Hf bonded to 6 O, 1.1 Å deep: 21.97", "O bonded to 3 Hf, 1.7 Å deep: 536.33", "O bonded to 4 Hf, 2.0 Å deep: 536.36", "O bonded to 4 Hf, 2.6 Å deep: 536.13"], "structure": {"about": "In Å, with z along the outward normal. The atoms with lines are numbered, and the rest of the species and the slab's nearest atoms follow.", "cell_ang": [[10.179, 0.0, 0.0], [0.0, 10.368, 0.0], [0.0, 0.0, 23.0]], "atoms": ["O1 0.00 0.00 0.00", "C2 -0.09 -0.61 1.28", "Hf3 -0.86 1.00 -1.45", "O4 2.72 -0.47 -0.62", "Hf5 4.31 0.76 -1.51", "H 0.92 -0.79 1.68", "H -0.63 0.04 1.97", "H -0.61 -1.56 1.20", "H 1.95 -0.04 -0.20", "O -2.05 2.23 -0.57", "O 0.56 2.12 -2.23", "O 5.62 2.13 -2.28", "O 3.21 2.25 -0.65", "Hf 2.49 -2.11 -1.88", "O -1.43 -0.62 -2.62", "O 5.97 -0.42 -0.99", "O 3.86 -0.81 -2.88", "O 3.29 1.74 -3.22", "O -1.85 1.91 -3.24", "O -1.89 -3.07 -0.64", "O 3.40 -3.43 -0.70", "O 1.38 -0.97 -3.49", "Hf -3.08 3.39 -1.80", "Hf -0.27 2.93 -4.11", "Hf 4.78 2.91 -4.09", "Hf 2.58 0.29 -4.49", "Hf -2.52 0.37 -4.48", "Hf -3.00 -1.78 -1.78", "Hf 2.02 3.42 -1.72", "O 0.68 -2.96 -2.15"]}, "run_times": ["the ground state of a slab in VASP, in PBEsol and then r²SCAN and then HSE06, with its answer to a field (102 atoms): 2,273 s on 16 vCPUs (AMD EPYC).", "a core hole of a slab in VASP, in PBEsol and then r²SCAN and then HSE06, 5 runs (102 atoms): 1,083 to 1,571 s each on 16 vCPUs (AMD EPYC, Intel Xeon)."]}